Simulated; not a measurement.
{"formula": "Rb2HgO2", "space_group": "I4/mmm", "property": "effective masses", "method": {"name": "r²SCAN without spin–orbit coupling or phonons, as the bare bands' conductivity masses, averaged over each edge's carriers at 300 K", "program": "The DFT code and BoltzTraP2 26.3.1", "known_error": "We have no test on bands as narrow as its holes', whose masses depend strongly on the functional, and whose real carriers often hop as small polarons, while in our tests the electrons' masses of 12 semiconductors were 8% off HSE06's."}, "notes": ["A carrier's mass is the harmonic mean over directions.", "The distance to the next band is the least at one k-point, among the states within 0.1 eV of the edge.", "Spin–orbit coupling on its heavy atoms can change the masses markedly.", "Coordinates of k are in the reciprocal axes of the conventional cell.", "The remaining notes are on the crystal's structure and ground state.", "The gap in r²SCAN is typically 20 to 30% too narrow, by our tests."], "structure": {"cell": {"a": 4.135, "c": 14.246}, "sites": [["Rb", "4e", 0, 0, 0.3328], ["Hg", "2a", 0, 0, 0], ["O", "4e", 0, 0, 0.1381]], "relaxed_in": "r²SCAN", "starting_structure": "a measured one from the Crystallography Open Database"}, "values": {"electron_mass_mₑ": 1.1, "electron_masses_by_direction_mₑ": {"in the ab plane": 0.96, "along c": 1.6}, "electron_density_of_states_mass_mₑ": 3.0, "effective_density_of_conduction_states_at_300_K_per_cm3": 1.3e+20, "conduction_bottom_at": "near k = (0.45, 0, 0)", "distance_to_the_next_conduction_band_eV": 1.65, "hole_mass_mₑ": 3.6, "hole_masses_by_direction_mₑ": {"in the ab plane": 2.8, "along c": 7.5}, "hole_density_of_states_mass_mₑ": 7.0, "effective_density_of_valence_states_at_300_K_per_cm3": 4.7e+20, "valence_top_at": "Γ", "distance_to_the_next_valence_band_eV": 0.0}, "ground_state": {"method": "r²SCAN", "program": "dft", "energy_above_hull_meV_per_atom": 0, "magnetic_order": "none"}, "notes_on_the_results": {"notes": ["Two bands meet at the valence top."]}, "run_times": {"this_property": ["r²SCAN single point with band energies, 6 runs (5 atoms, 72 k-points): from 5 s (bands at 1 k-point) to 14 s (bands at 320 k-points) on 4 vCPUs (AMD EPYC), summing to 65 s.", "BoltzTraP2, band interpolation and Boltzmann transport (5 atoms, 3 bands, 515 irreducible k-points): 5 s on 4 vCPUs (Intel Xeon).", "Together these used 4.7 vCPU-minutes."]}}